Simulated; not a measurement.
{"formula": "Cu2CdSiS4", "space_group": "Pmn2_1", "property": "doping limits", "method": {"name": "r²SCAN supercells of the charged native defects, at one k-point, corrected for their size, and set against HSE06's band edges", "program": "VASP 6.6.1, with our DFT code for the band edges and the permittivity, and pydefect 0.10.1 for the correction", "known_error": "Where two crystals' limits differed by 0.75 eV or more, the one with the lower value had reached the higher measured carrier density in 26 of 26 p-type pairs, mostly against three oxides, and 36 of 47 n-type ones, and in wide gaps the limits can be too hopeful by 0.7 eV or more."}, "notes": ["The limits are from vacancies of Cu, Cd, Si and S; the vacancy of a whole SiS₄ ion; interstitial Cu, Cd, Si and S; the antisites S on Cu, S on Cd, S on Si, Cu on S, Cd on S, Cd on Cu, Si on Cu, Si on Cd, Cu on Cd, Cu on Si, Cd on Si and Si on S. Net charges are in brackets, with any spin. With its electrons paired, each is taken at its usual charges, or, if it has none, at growing charges of both signs, up to one that is too great for it, and beyond 4 only as far as its ions' full charges lead. Unpaired electrons are tried where one of those states has a level for them. A listed state needn't be the defect's stable one anywhere in the gap, and at a high charge may include carriers that the host traps beside it. No molecular ion was calculated as an interstitial. The supercell has 64 atoms, and its images lie 11.8 Å apart. There, at one mean-value k-point, away from Γ, VASP relaxed 110 defect structures with PBEsol, and then, with r²SCAN, each defect's best at each charge that it held. A relaxation stops, often at its first step in the second functional, once it is predicted to gain under 4 meV more in the first or 8 meV in the second, and that gain is counted. One that runs out of steps may have up to 50 meV left. The size correction (after Kumagai and Oba) uses a static permittivity of 8.5 to 9.7 by axis.", "A limit is the Fermi level at which the first of these native defects costs nothing, and says nothing of whether a dopant dissolves or is shallow.", "The remaining notes are on the crystal's structure and ground state.", "r²SCAN puts Cu's and Ag's filled d levels too high, so such a compound's gap is typically 0.6 to 1.1 eV too narrow, and can close."], "values": {"host_band_gap_eV": 2.33, "p_type_limit_above_valence_band_eV": 0.11, "n_type_limit_below_conduction_band_eV": 0.96, "growth_for_these_limits": "the best for each doping"}, "structure": {"cell": {"a": 7.611, "b": 6.44, "c": 6.239}, "sites": [["Cu", "4b", 0.2484, 0.1752, 0], ["Cd", "2a", 0, 0.3468, 0.4969], ["Si", "2a", 0, 0.6809, 0.9934], ["S", "2a", 0, 0.359, 0.9042], ["S", "2a", 0, 0.7086, 0.3361], ["S", "4b", 0.2238, 0.8405, 0.8653]], "relaxed_in": "r²SCAN", "starting_structure": "a calculated one from the Materials Project"}, "ground_state": {"method": "r²SCAN", "program": "our DFT code", "energy_above_hull_meV_per_atom": 0, "magnetic_order": "none"}, "notes_on_the_results": {"notes": ["Aligned by the mean electrostatic potential, HSE06's valence-band top lies 0.75 eV below r²SCAN's, and its conduction-band bottom 0.14 eV above r²SCAN's, whose gap is 1.44 eV with the supercell's settings. The chemical potentials are bounded by the crystal's competing phases, calculated in our DFT code with r²SCAN at 0 K. Any lower form of its own formula is ignored.", "p-type limit: 0.11 eV, counted from the valence-band top into the gap. With the Fermi level there, Cd on Cu (+) costs nothing. By HSE06's edges that is too near the edge to tell whether p-type doping is hindered. This is in the growth that favours p-type doping most, with chemical potentials, counted from the elements at 0 K, of −0.37 eV for Cu, −1.21 eV for Cd, −1.39 eV for Si and −0.45 eV for S, in equilibrium with solid Cd₄SiS₆ from the Materials Project, solid Cd₂SiS₄ from Alexandria and solid Cu₃SiS₄ from Alexandria. The limit depends on how stable solid Cu₃SiS₄ really is, for which only a predicted structure was used.", "In that growth, with the Fermi level at the valence-band top, the formation energies, in the order in which the donors would pin it, are −0.11 eV for Cd on Cu (+), 0.97 eV for Si on Cd (2+), 1.55 eV for Si on Cu (3+), 0.79 eV for interstitial Cu (+), 1.69 eV for interstitial Cd (2+), 1.76 eV for the S vacancy (2+), 2.21 eV for Si on Cu (2+, spin 1/2), 4.64 eV for the SiS₄ vacancy (4+), 2.34 eV for Cd on S (2+), 2.71 eV for S on Si (2+), 2.98 eV for interstitial Si (2+), 1.81 eV for Si on Cd (+, spin 1/2), 5.60 eV for the SiS₄ vacancy (3+, spin 1/2), 2.29 eV for Cu on S (+), 2.31 eV for S on Cu (+), 2.64 eV for the S vacancy (+, spin 1/2), 2.84 eV for S on Si (+, spin 1/2), 2.92 eV for interstitial Cd (+, spin 1/2), 3.21 eV for Cd on S (+, spin 1/2) and 4.18 eV for interstitial Si (+, spin 1/2). Cd on Cu (+) has 4 S at 2.52 Å, where Cu had 4 S at 2.29 to 2.32 Å.", "n-type limit: 0.96 eV, counted from the conduction-band bottom into the gap. With the Fermi level there, the Cu vacancy (−) and Cu on Cd (−) cost nothing. This is in the growth that favours n-type doping most, with chemical potentials, counted from the elements at 0 K, of −0.04 eV for Cu, −0.59 eV for Cd, −0.23 eV for Si and −1.06 eV for S, in equilibrium with solid Cu₄Si from our own calculations and solid Cd₄SiS₆ from the Materials Project. The limit depends on how stable solid Cu₄Si really is, for which only a predicted structure was used.", "In that growth, with the Fermi level at the conduction-band bottom, the formation energies, in the order in which the acceptors would pin it, are −0.96 eV for the Cu vacancy (−), −0.96 eV for Cu on Cd (−), −1.26 eV for the Cd vacancy (2−), 0.09 eV for Cd on Si (2−), 0.26 eV for Cu on Si (3−), 0.25 eV for Cu on Si (2−, spin 1/2), 1.83 eV for the Si vacancy (4−), 1.65 eV for the Si vacancy (3−, spin 1/2), 1.26 eV for Si on S (2−), 1.40 eV for the S vacancy (2−), 2.79 eV for Cu on S (3−), 2.25 eV for Cu on S (2−, spin 1/2), 2.37 eV for interstitial S (2−), 5.31 eV for Cd on S (4−), 1.39 eV for the S vacancy (−, spin 1/2), 4.28 eV for Cd on S (3−, spin 1/2), 1.43 eV for Si on S (−, spin 1/2), 3.30 eV for Cd on S (2−), 1.81 eV for Cd on Si (−, spin 1/2), 1.95 eV for Cu on S (−), 2.78 eV for interstitial S (−, spin 1/2) and 3.05 eV for Cd on S (−, spin 1/2). Where a defect costs more at a greater charge, by these energies it never takes that charge with the Fermi level in the gap. Around the Cu vacancy (−), its 4 nearest S (at first 2.29 to 2.32 Å away) move about 0.05 Å inwards.", "Interstitial Si (4+), interstitial Si (3+), S on Cu (3+), S on Cu (2+), S on Cd (4+), S on Cd (2+), S on Cd (3+), S on Cd (+), Cu on S (3+), Cu on S (2+), Cd on S (4+), Cd on S (3+) and the Cd vacancy (−) are left out, since each doesn't hold that charge here, and takes electrons from the valence band or from distant atoms. Whether a defect holds a charge was tested only in PBEsol or r²SCAN, so a state that is left out might be held with the Fermi level between r²SCAN's band edge and HSE06's. The p-type limit lies beyond r²SCAN's own band edge, so such a state could pin the Fermi level sooner. A hole or an electron in a wide orbital that is made of a band's own states is taken to move with that band's edge from r²SCAN to HSE06. The formation energies above include that change, which is 0.75 eV for the SiS₄ vacancy (3+, spin 1/2) and 0.75 eV for Cd on Si (−, spin 1/2)."]}, "run_times": {"this_property": ["Our DFT code, r²SCAN single point (16 atoms, 36 k-points): 34 s on 4 vCPUs (Intel Xeon).", "Our DFT code, HSE06 single point with band energies (16 atoms, 54 k-points, bands at 1 k-point): 2.4 min on 16 vCPUs (Intel Xeon).", "Our DFT code, r²SCAN single point with band energies (16 atoms, 64 k-points, bands at 4 k-points): 17 s on 4 vCPUs (AMD EPYC).", "Our DFT code, r²SCAN DFPT Γ-point phonons, permittivity and Born charges with their ground state (16 atoms, 72 k-points, 72-point k-mesh for the density and further k-points of its own for the field's response): 86 s on 16 vCPUs (AMD EPYC).", "pydefect, finite-size charge corrections, 152 runs: 2 to 3 s each on 4 vCPUs, summing to 6.8 min.", "Its runs, timed or not, include those on the perfect crystal, and any on an element, but not those behind its hull of competing phases."]}}